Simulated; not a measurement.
{"formula": "Ni9Ge4B2", "space_group": "I-42m", "property": "plasma frequency and Fermi velocity", "method": {"name": "r²SCAN", "program": "The DFT code and BoltzTraP2 26.3.1", "known_error": "In our tests on 28 metals, its plasma frequencies missed the measured ones by 13% in the median and were mostly too high, most of all in the magnets Fe and FeSn, at 1.7 and 2.6 times the measured."}, "notes": ["BoltzTraP2 interpolated the bands from 120 irreducible k-points. The sums over the Fermi surface are at 300 K, without spin–orbit coupling. The plasma frequency is Drude's, unscreened. All electrons are taken to have one mean free path λ, which isn't calculated. Correlations that make electrons heavier are left out."], "values": {"plasma_frequency_eV": 2.91, "rms_fermi_velocity_1e5_m_per_s": 3.02, "resistivity_times_mean_free_path_1e-16_ohm_m2": 19.0, "lowest_plasma_frequency_eV": 2.15, "highest_plasma_frequency_eV": 4.01, "resistivity_times_mean_free_path_along_best_axis_1e-16_ohm_m2": 10.7, "resistivity_times_mean_free_path_along_worst_axis_1e-16_ohm_m2": 31.1}, "structure": {"cell": {"a": 8.724, "c": 4.285}, "sites": [["Ni", "2a", 0, 0, 0], ["Ni", "16j", 0.0773, 0.3024, 0.2485], ["Ge", "8i", 0.1544, 0.1544, 0.7081], ["B", "4c", 0, 0.5, 0]], "relaxed_in": "r²SCAN", "starting_structure": "a calculated one, made by putting other elements into a structure from the Materials Project or the Crystallography Open Database and relaxing it with the learned potential PET-OMat"}, "ground_state": {"method": "r²SCAN", "program": "dft", "energy_above_hull_meV_per_atom": 11, "magnetic_order": "none"}, "notes_on_the_results": {"notes": ["The plasma frequency is 2.15 eV in the ab plane and 4.01 along c, with a root mean square of 2.91. On their own k-mesh, these sums have 0.39 states per eV and atom at the Fermi level.", "The resistivity times λ is 31.1 × 10⁻¹⁶ Ω m² in the ab plane and 10.7 along c, with a harmonic mean of 19.0."]}, "run_times": {"this_property": ["r²SCAN single point with band energies, 3 runs (15 atoms, 320 k-points): from 15 s (bands at 78 k-points) to 71 s (bands at 320 k-points) on 16 vCPUs (Intel Xeon), summing to 1.7 min.", "BoltzTraP2, band interpolation and Boltzmann transport, 2 runs (15 atoms, 8 bands): 3 s (120 irreducible k-points) and 4 s (78 irreducible k-points) on 4 vCPUs (AMD EPYC).", "Together these used 28 vCPU-minutes."]}}